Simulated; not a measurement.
{"series": "Fluorite oxides with 2 Sn on cation sites, in a cell of 32 formula units, as a (111) film at +2% strain", "what_changes": "the host", "about": "These values are gathered from the members' own records, and the series may have further members that aren't given here. A pair of members is compared in the methods that have both. The methods disagree on it if two put it in opposite orders, each by more than any stated margin, and it's otherwise too close to tell if one is within that margin. Signs are counted likewise. A percentage is null where the mean size is within the margin. Agreement between methods doesn't show that they're right.", "quantities": [{"quantity": "the monoclinic (P2₁/c) phase's energy over that of the polar phase in the film's named orientation, in meV per formula unit"}, {"quantity": "the tetragonal (P4₂/nmc) phase's energy over that of the polar phase in the film's named orientation, in meV per formula unit"}, {"quantity": "the best-oriented polar phase's energy over that of the polar phase in the film's named orientation, in meV per formula unit"}, {"quantity": "the polar phase's gap, in eV", "methods_and_checks": ["DFT, from structures that the learned potential PET-MAD proposed. Each semilocal functional has its own relaxations, and any other method is a single point on those of r²SCAN+rVV10. A film is a bulk cell, strained from its own composition's stress-free polar phase. The gap counts a defect's level. The nearest checks against measurements follow. The HSE06 gap, against a film of Hf0.5Zr0.5O2: 6% too high on 1 value (mark 10%). This met our marks."], "members": [{"member": "Hf0.5Zr0.5O2", "r²SCAN+rVV10": 4.33, "r²SCAN": 4.37, "PBEsol": 3.64, "LDA": 3.65, "HSE06": 5.43}, {"member": "HfO2", "r²SCAN+rVV10": 4.47, "r²SCAN": 4.54, "PBEsol": 3.76, "LDA": 3.75, "HSE06": 5.58}, {"member": "ZrO2", "r²SCAN+rVV10": 4.26, "r²SCAN": 4.3, "PBEsol": 3.6, "LDA": 3.59, "HSE06": 5.36}], "agreement": {"margin": 0.03, "all methods": {"on_each_member's_sign": {"agree": 3, "disagree": 0}, "on_each_pair's_order": {"agree": 3, "disagree": 0}}, "r²SCAN against r²SCAN+rVV10": {"on_each_member's_sign": {"agree": 3, "disagree": 0}, "on_each_pair's_order": {"agree": 3, "disagree": 0}, "mean_difference": 0.05, "mean_absolute_difference_as_percent_of_the_mean_size": 1.1, "mean_absolute_difference_in_changes_between_members_as_percent_of_their_mean_size": 14.3}, "PBEsol against r²SCAN+rVV10": {"on_each_member's_sign": {"agree": 3, "disagree": 0}, "on_each_pair's_order": {"agree": 3, "disagree": 0}, "mean_difference": -0.687, "mean_absolute_difference_as_percent_of_the_mean_size": 15.8, "mean_absolute_difference_in_changes_between_members_as_percent_of_their_mean_size": 23.8}, "LDA against r²SCAN+rVV10": {"on_each_member's_sign": {"agree": 3, "disagree": 0}, "on_each_pair's_order": {"agree": 3, "disagree": 0}, "mean_difference": -0.69, "mean_absolute_difference_as_percent_of_the_mean_size": 15.8, "mean_absolute_difference_in_changes_between_members_as_percent_of_their_mean_size": 23.8}, "HSE06 against r²SCAN+rVV10": {"on_each_member's_sign": {"agree": 3, "disagree": 0}, "on_each_pair's_order": {"agree": 3, "disagree": 0}, "mean_difference": 1.1, "mean_absolute_difference_as_percent_of_the_mean_size": 25.3, "mean_absolute_difference_in_changes_between_members_as_percent_of_their_mean_size": 4.8}}}, {"quantity": "the barrier to uniform reversal by the tetragonal structure, in meV per formula unit"}, {"quantity": "the barrier to uniform reversal across the cation planes, in meV per formula unit"}, {"quantity": "the barrier on the lowest free path found, in meV per formula unit"}, {"quantity": "the polarisation that reverses by the tetragonal structure, in μC/cm²", "methods_and_checks": ["DFT, from structures that the learned potential PET-MAD proposed. Each semilocal functional has its own relaxations, and any other method is a single point on those of r²SCAN+rVV10. A film is a bulk cell, strained from its own composition's stress-free polar phase. The nearest checks against measurements follow, for r²SCAN+rVV10. The polarisation by the tetragonal route, against spontaneous ones inferred from Y-doped HfO2 films: 12% off on 3 values (mark 20%). This met our marks. That polarisation, against √3 times the remanent one of (111) HfO2 films with Ce, Y or Zr: 2.1 times as large on 5 values (mark 20%); the changes are 46% off; 2 of 2 go the right way. This missed our marks. A remanent value counts only the part of a film that is polar and switches."], "members": [{"member": "Hf0.5Zr0.5O2", "r²SCAN+rVV10": 45.0, "r²SCAN": 41.8, "PBEsol": 46.0, "LDA": 49.5}, {"member": "HfO2", "r²SCAN+rVV10": 45.9, "r²SCAN": 42.6, "PBEsol": 46.5, "LDA": 50.1}, {"member": "ZrO2", "r²SCAN+rVV10": 44.1, "r²SCAN": 40.7, "LDA": 48.6}]}, {"quantity": "the polarisation that reverses across the cation planes, in μC/cm²", "methods_and_checks": ["DFT, from structures that the learned potential PET-MAD proposed. Each semilocal functional has its own relaxations, and any other method is a single point on those of r²SCAN+rVV10. A film is a bulk cell, strained from its own composition's stress-free polar phase. The nearest checks against measurements follow, for r²SCAN+rVV10. The polarisation by the tetragonal route, against spontaneous ones inferred from Y-doped HfO2 films: 12% off on 3 values (mark 20%). This met our marks. That polarisation, against √3 times the remanent one of (111) HfO2 films with Ce, Y or Zr: 2.1 times as large on 5 values (mark 20%); the changes are 46% off; 2 of 2 go the right way. This missed our marks. A remanent value counts only the part of a film that is polar and switches."], "members": [{"member": "Hf0.5Zr0.5O2", "r²SCAN+rVV10": 74.0, "r²SCAN": 76.7, "PBEsol": 73.4, "LDA": 71.9}, {"member": "HfO2", "r²SCAN+rVV10": 74.1, "r²SCAN": 76.6, "PBEsol": 73.5, "LDA": 72.1}, {"member": "ZrO2", "r²SCAN+rVV10": 74.2, "r²SCAN": 76.9, "PBEsol": 73.4, "LDA": 72.0}], "agreement": {"margin": 0.3, "all methods": {"on_each_member's_sign": {"agree": 3, "disagree": 0}, "on_each_pair's_order": {"agree": 0, "disagree": 0, "too_close_to_tell": 3}}, "r²SCAN against r²SCAN+rVV10": {"on_each_member's_sign": {"agree": 3, "disagree": 0}, "on_each_pair's_order": {"agree": 0, "disagree": 0, "too_close_to_tell": 3}, "mean_difference": 2.63, "mean_absolute_difference_as_percent_of_the_mean_size": 3.6, "mean_absolute_difference_in_changes_between_members_as_percent_of_their_mean_size": null}, "PBEsol against r²SCAN+rVV10": {"on_each_member's_sign": {"agree": 3, "disagree": 0}, "on_each_pair's_order": {"agree": 0, "disagree": 0, "too_close_to_tell": 3}, "mean_difference": -0.667, "mean_absolute_difference_as_percent_of_the_mean_size": 0.9, "mean_absolute_difference_in_changes_between_members_as_percent_of_their_mean_size": null}, "LDA against r²SCAN+rVV10": {"on_each_member's_sign": {"agree": 3, "disagree": 0}, "on_each_pair's_order": {"agree": 0, "disagree": 0, "too_close_to_tell": 3}, "mean_difference": -2.1, "mean_absolute_difference_as_percent_of_the_mean_size": 2.8, "mean_absolute_difference_in_changes_between_members_as_percent_of_their_mean_size": null}}}]}